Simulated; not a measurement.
{"formula": "AuIn2", "space_group": "Fm-3m", "property": "the elastic constants, and the bulk, shear and Young's moduli", "method": {"name": "small strains, starting from the crystal as relaxed in AM05", "program": "VASP 6.6.1", "run_in": "AM05", "as_run": ["VASP strained the relaxed crystal, in AM05."], "in_general": "The cell is strained slightly along each independent direction, its atoms are relaxed, and the elastic constants are read from the stresses, in the ground state's own method and magnetic order. The moduli are Hill's means for a dense polycrystal at 0 K. They say how a perfect crystal gives at first, and nothing of when it yields or breaks. Our DFT code, VASP or ABINIT gives the forces and stresses, and our own scripts fit the constants to them. Outside our DFT code they also relax the atoms, and they correct VASP's stress for its cutoff."}, "notes": ["VASP strained the relaxed crystal, in AM05."], "structure": {"cell": {"a": 6.54}, "sites": [["Au", "4a", 0, 0, 0], ["In", "8c", 0.25, 0.25, 0.25]], "relaxed_in": "AM05", "starting_structure": "a measured one from the Crystallography Open Database"}, "values": {"bulk_modulus_in_GPa": 66, "shear_modulus_in_GPa": 22, "Young's_modulus_in_GPa": 59}, "notes_on_the_results": {"notes": ["Elastic constants in GPa (atoms relaxed under strains of about 2%): C₁₁ = 90.4, C₁₂ = 53.3, C₄₄ = 24.5.", "A polycrystal, by Hill's mean: bulk modulus 65.6 GPa, shear modulus 21.9 GPa, Young's modulus 59.2 GPa, Poisson's ratio 0.35."]}, "run_times": {"this_calculation": ["The learned potential PET-OMat, finite-difference Hessian to precondition DFT's relaxation, 2 runs (3 atoms): 6 s each on 4 vCPUs (AMD EPYC).", "VASP, AM05 relaxation in a fixed cell for the elastic constants, 2 runs (3 atoms, 16×16×16 k-mesh, 3 steps): 5.2 to 6.0 min each on 16 vCPUs (AMD EPYC).", "Together these used 3.0 vCPU-hours."]}}